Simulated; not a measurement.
{"formula": "Sc2ZrIn3", "space_group": "P4/mmm", "property": "magnetic ground state among collinear orders", "method": {"name": "r²SCAN", "program": "dft", "known_error": "On metals with no moment on V to Ni or in an f shell in our tests, it told rightly whether a magnet has a net moment or is an antiferromagnet in 4 of 7, gave moments to 7 of 18 that have no magnetic order, and made weak magnets' moments several times too large. Its competing phases and elements may have used any of our builds. Put on one zero, their energies agreed within 0.13 meV per atom in nine of ten, but about one magnetic run in fifty ended in another state."}, "notes": ["The moments are spins alone, and a site's is that within a sphere whose radius is about 0.4 of its atom's shortest bond.", "r²SCAN can give a metal moments that are too large, or that the real one lacks, and can choose the wrong order."], "caution": "Some of these results are doubtful; see the notes after them.", "values": {"magnetic_order": "antiferromagnetic", "kind_of_order_is_decided_in_this_method": false, "net_moment_μB_per_formula_unit": 0.0, "site_moments_μB": {"Sc": [0.41, -0.41]}, "list_of_orders": [{"order": "the ground state's order (spins opposed in none of the Sc–Sc pairs at 3.16 Å, all at 4.45 Å, none at 4.47 Å and all at 8.80 Å)", "energy_meV_per_magnetic_atom": -2.4}, {"order": "spins opposed in none of the Sc–Sc pairs at 3.16 Å, all at 4.45 Å, none at 4.47 Å and none at 8.80 Å", "energy_meV_per_magnetic_atom": -1.7}, {"order": "spins opposed in none of the Sc–Sc pairs at 3.16 Å, none at 4.45 Å, none at 4.47 Å and all at 8.80 Å", "energy_meV_per_magnetic_atom": -0.7}, {"order": "parallel spins", "energy_meV_per_magnetic_atom": 0}]}, "structure": {"cell": {"a": 3.164, "c": 13.251}, "sites": [["Sc", "2g", 0, 0, 0.332], ["Zr", "1a", 0, 0, 0], ["In", "1d", 0.5, 0.5, 0.5], ["In", "2h", 0.5, 0.5, 0.1669]], "relaxed_in": "r²SCAN", "starting_structure": "a calculated one from the Alexandria database"}, "ground_state": {"method": "r²SCAN", "program": "dft", "energy_above_hull_meV_per_atom": 1}, "notes_on_the_results": {"notes": ["By their coarse meshes of k-points, the list's energies can be several meV off.", "The magnetic order is undecided, since the lowest states are too close to rank with confidence. One of them has a net moment of 0.9 μB per formula unit, and the values are for another. Spins are parallel out to 3.16 Å, and opposed in all of the Sc–Sc pairs at 4.45 Å and in none at 4.47 Å. The spins form alternating (001) layers, 4.5 to 8.8 Å apart.", "This is the lowest state found from 14 collinear starts. The list's distances and energies, per Sc, are from rougher runs with fewer k-points, on the structure relaxed from parallel spins. With the full k-points, and relaxed only where that promised a gain, this state lies 3.3 meV per Sc below parallel spins. Relaxing this order promised next to no gain, so its structure is the one to which the parallel start relaxed. The list leaves out further states, from +19.1 up."]}}